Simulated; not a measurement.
{"formula": "MgFeTi4O10", "space_group": "Amm2", "property": "band gap and magnetic moments under pressure", "method": {"name": "r²SCAN+U (U = 2.5 eV on Fe and 1.4 eV on Ti), from cells of slightly less and more volume with the shape and atoms relaxed, at 0 K", "program": "dft", "known_error": "In our tests of r²SCAN on nine mostly stiff crystals without moments, the gap's dE/d ln V was on average 1.0 eV from the measured one and its dE/dP 7 meV per GPa, though a soft crystal's error per GPa can be many times that, and those tests say nothing of a magnet's slopes."}, "notes": ["The remaining notes are on the crystal's structure and ground state.", "In our tests on oxides, the gap in r²SCAN with a U missed measured ones by 0.5 eV on average, and was about as often too wide as too narrow.", "r²SCAN+U can choose the wrong magnetic order, or give one to a crystal that really has none."], "caution": "Some of these results are doubtful; see the notes after them.", "structure": {"cell": {"a": 10.076, "b": 3.738, "c": 9.78}, "sites": [["Mg", "2a", 0, 0, 0], ["Fe", "2b", 0.5, 0, 0.3873], ["Ti", "4c", 0.1814, 0, 0.3276], ["Ti", "4c", 0.3149, 0, 0.0607], ["O", "2a", 0, 0, 0.4122], ["O", "2b", 0.5, 0, 0.9891], ["O", "4c", 0.1363, 0, 0.1487], ["O", "4c", 0.1868, 0, 0.8817], ["O", "4c", 0.3074, 0, 0.5085], ["O", "4c", 0.3605, 0, 0.241]], "relaxed_in": "r²SCAN+U (U = 2.5 eV on Fe and 1.4 eV on Ti)", "starting_structure": "a calculated one from the Materials Project"}, "values": {"gap_slope_with_pressure_meV_per_GPa": -5.1, "gap_slope_with_log_volume_eV": 0.91, "least_direct_gap_slope_with_log_volume_eV": 0.78, "log_moment_slope_with_log_volume": 0.0, "hydrostatic_bulk_modulus_GPa": 179}, "ground_state": {"method": "r²SCAN+U", "program": "dft", "energy_above_hull_meV_per_atom": 1, "band_gap_eV": 1.48, "magnetic_order": "antiferromagnetic"}, "notes_on_the_results": {"notes": ["With 2% less and more volume (steps of 0.02 in ln V), and the shape and atoms relaxed, in the same magnetic order, the pressure changes by +3.73 and −3.44 GPa, which is a bulk modulus of 179 GPa. Each 1% of volume changes a by 0.42%, b by 0.24% and c by 0.34%.", "The r²SCAN+U gap changes by −18 meV when squeezed and by +19 meV when stretched, so dE/d ln V is 0.91 eV and dE/dP is −5.1 meV per GPa.", "The least direct gap changes by −14 meV when squeezed and by +17 meV when stretched, so its dE/d ln V is 0.78 eV and its dE/dP is −4.4 meV per GPa.", "The integral of the spin density's size, which is 0.25 μB per atom, changes by −0.01% when squeezed and by +0.01% when stretched, so d ln m/d ln V is 0.00.", "A slope of under 1 eV in the volume is within the method's error, so even its sign is unsure."]}, "run_times": {"this_property": ["r²SCAN+U relaxation in a fixed cell, 7 runs (32 atoms, 108 k-points, spin-polarised): from 77 s (2 steps) to 3.0 min (5 steps) on 16 vCPUs (AMD EPYC), summing to 16 min.", "r²SCAN+U single point with band energies, 3 runs (32 atoms, 108 k-points, spin-polarised): from 58 s (bands at 22 k-points) to 97 s (bands at 59 k-points) on 16 vCPUs (AMD EPYC), summing to 3.8 min.", "Together these used 5.1 vCPU-hours."]}}